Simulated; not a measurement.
{"formula": "Y2Co2Sn2C", "space_group": "C2/m", "property": "relaxed structure and formation energy", "method": {"name": "r²SCAN", "program": "dft", "known_error": "On alloys and other crystals with few anions or none in our tests, it missed measured formation enthalpies by 0.05 eV per atom and volumes by 1.5% on average. Its competing phases and elements may have used any of our builds. Put on one zero, their energies agreed within 0.13 meV per atom in nine of ten, but about one magnetic run in fifty ended in another state."}, "notes": ["A learned potential took the relaxation's first steps, and DFT finished it. No distortion of lower symmetry was looked for, except any that an order of spins or orbitals brings, so the crystal may be unstable against one.", "The values with spin–orbit coupling rest on a further run, with no atom moved. All the others leave it out.", "The hull is built from a list of measured and predicted phases of these elements, in the same method. Most of those were relaxed by a learned potential and then loosely by DFT, which in a few left the potential's cell as it was.", "In our tests the cohesive energies of 22 transition metals missed by 0.4 eV per atom on average, and a compound carries its elements' errors in proportion.", "The states at the Fermi level are averaged over about 0.1 eV.", "Our list of phases has no other structure of this formula, so none was compared.", "r²SCAN puts the magnetic metals Cr, Fe and Co too low in energy beside many of their compounds, so one that has been made can seem unstable, most of all where that element is among its competing phases. In our tests, the formation energies of CoSb, Co₂P, Zr₂Co, HfCo₂, FeGe, FeSi and Cr₃Si lay about 0.1 to 0.2 eV per atom above measured ones, but those of Pt's alloys with Cr or Fe (CrPt₃, FePt, FePt₃ and Fe₃Pt) lay about as far below. r²SCAN puts grey tin, the reference for Sn, about 0.1 eV per atom too far below white tin, the metal (against the real difference in Mehl et al., arXiv:2010.07168). So a metal's formation energy can be about 0.1 eV too high for each Sn atom, as our fit to measured intermetallics also finds, with a wide scatter. That changes its energy above the hull only where elemental Sn is a competing phase."], "values": {"formation_energy_eV_per_atom": -0.451, "energy_above_hull_meV_per_atom": 40, "cohesive_energy_eV_per_atom": 5.0, "band_gap_eV": 0.0, "states_at_fermi_level_per_eV_per_atom": 0.53, "unenhanced_sommerfeld_coefficient_mJ_per_K2_per_mol_of_atoms": 1.25, "density_g_per_cm3": 6.95, "volume_Å3_per_atom": 18.61, "magnetic_order": "none", "formation_energy_with_spin_orbit_eV_per_atom": -0.452, "band_gap_with_spin_orbit_eV": 0.0, "states_at_fermi_level_with_spin_orbit_per_eV_per_atom": 0.53, "dimensions_of_bonding": 3, "is_polar": false, "nearest_neighbours_Å": {"Co–C": 1.7, "Co–Sn": 2.48, "Y–C": 2.67}, "neighbours": {"Y": "2 C at 2.67 Å (103° apart), 5 Co (1 at 3.11, 2 at 3.16 and 2 at 3.18 Å), 6 Sn (4 at 3.29, 1 at 3.35 and 1 at 3.52 Å) and 1 Y at 3.32 Å", "Co": "1 C at 1.70 Å, 3 Sn (2 at 2.48 and 1 at 2.61 Å) and 5 Y (1 at 3.11, 2 at 3.16 and 2 at 3.18 Å)", "Sn": "3 Co (2 at 2.48 and 1 at 2.61 Å), 1 Sn at 3.05 Å and 6 Y (4 at 3.29, 1 at 3.35 and 1 at 3.52 Å) [2 more Sn at 3.49 Å]", "C": "2 Co at 1.70 Å (180° apart) and 4 Y at 2.67 Å [CCo₂Y₄ octahedron, uneven bonds, angles 77 to 103°]"}, "shortest_distances_of_other_pairs_Å": {"Co–Co": 3.4}, "lowest_mixture_of_other_formulas": [{"formula": "YSn", "space_group": "Cmcm", "share_of_atoms": 0.286, "formation_energy_eV_per_atom": -0.853, "structure_is_by_analogy": true}, {"formula": "YCoC2", "space_group": "Cc", "share_of_atoms": 0.286, "formation_energy_eV_per_atom": -0.387, "structure_is_by_analogy": true}, {"formula": "YSn2", "space_group": "Cmcm", "share_of_atoms": 0.214, "formation_energy_eV_per_atom": -0.639, "structure_is_from": "the Materials Project"}, {"formula": "Co", "share_of_atoms": 0.214}], "energy_above_that_mixture_meV_per_atom": 40}, "structure": {"cell": {"a": 11.761, "b": 4.195, "c": 7.071, "beta": 131.7}, "sites": [["Y", "4i", 0.4414, 0, 0.7121], ["Co", "4i", 0.1834, 0, 0.1261], ["Sn", "4i", 0.1681, 0, 0.7405], ["C", "2a", 0, 0, 0]], "relaxed_in": "r²SCAN", "before_relaxation": {"source": "a calculated one from the Open Quantum Materials Database", "space_group": "C2/m", "cell": {"a": 11.435, "b": 4.068, "c": 7.189, "beta": 128.09}, "sites": [["Y", "4i", 0.4473, 0, 0.7241], ["Co", "4i", 0.1768, 0, 0.076], ["Sn", "4i", 0.1643, 0, 0.7043], ["C", "2a", 0, 0, 0]]}}, "notes_on_the_results": {"notes": ["The formation energy is relative to hcp Y (ferromagnetic in r²SCAN, unlike the real metal; the moments lower that metal by about 40 meV per Y atom), ferromagnetic fcc Co (lower in r²SCAN than its usual form), grey Sn and graphite.", "No lower state came from starting with parallel or opposed spins."]}, "run_times": {"relaxation_and_ground_state": ["The learned potential PET-OMat, first guess at the structure, which DFT may not use (7 atoms): 10 s on 4 vCPUs (Intel Xeon).", "r²SCAN single point, 8 runs (7 atoms): from 9 s (240 k-points, light settings) to 31 s (240 k-points, spin-polarised, light settings) on 4 vCPUs (AMD EPYC), summing to 2.6 min.", "r²SCAN single point, 4 runs (14 atoms, 120 k-points, spin-polarised, light settings): 12 to 18 s each on 16 vCPUs (AMD EPYC), summing to 55 s.", "r²SCAN relaxation, 3 runs (7 atoms, 288 k-points): from 8 s (2 steps) to 37 s (spin-polarised, 11 steps) on 16 vCPUs (AMD EPYC), summing to 80 s.", "r²SCAN single point with band energies (7 atoms, 360 k-points, bands at 482 k-points): 13 s on 16 vCPUs (AMD EPYC).", "r²SCAN single point with density of states (7 atoms, 144 k-points, 1,152-point k-mesh for the density of states): 7 s on 16 vCPUs (AMD EPYC).", "r²SCAN+SOC single point with density of states (7 atoms, 144 k-points, 1,152-point k-mesh for the density of states): 29 s on 16 vCPUs (AMD EPYC).", "Together these used 60 vCPU-minutes."]}}